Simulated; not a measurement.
{"series": "Ions by the loss of Cl from AlClBrₙ, in the gas", "what_changes": "the number of Br ligands, n", "about": "These values are gathered from the members' own records, and the series may have further members that aren't given here. A pair of members is compared in the methods that have both. The methods disagree on it if two put it in opposite orders, each by more than any stated margin, and it's otherwise too close to tell if one is within that margin. Signs are counted likewise. A percentage is null where the mean size is within the margin. Agreement between methods doesn't show that they're right.", "quantities": [{"quantity": "the threshold at 0 K of dissociative attachment, with the electron on what is lost, in eV", "methods_and_checks": ["A threshold is the least energy that an electron has to bring for the parts at rest, with no barrier or resonance calculated, and a negative one means that the step gives out energy. Single points in PySCF, in a triple-zeta basis with diffuse functions (quadruple zeta for CCSD(T)), on ωB97X-D3(BJ) structures, with a shared spin–orbit shift and, unless the value is vertical, zero-point energy. A member may never have been made. Each ion has the lowest form that any start reached. Other isomers weren't searched for, and may lie lower. Thresholds of attachment aren't checked against measurements."], "members": [{"member": "e⁻ + AlCl → Al + Cl⁻", "ωB97M-V": 1.72, "PBE0-D3(BJ)": 1.58, "r²SCAN-D4": 1.57, "B2GP-PLYP-D3(BJ)": 1.64, "CCSD(T)": 1.65}, {"member": "e⁻ + AlClBr → AlBr + Cl⁻", "ωB97M-V": -0.71, "PBE0-D3(BJ)": -0.39, "r²SCAN-D4": -0.22, "B2GP-PLYP-D3(BJ)": -0.5, "CCSD(T)": -0.55}, {"member": "e⁻ + AlClBr2 → AlBr2 + Cl⁻", "ωB97M-V": 1.35, "PBE0-D3(BJ)": 1.22, "r²SCAN-D4": 1.22, "B2GP-PLYP-D3(BJ)": 1.31, "CCSD(T)": 1.38}], "agreement": {"margin": 0.05, "all methods": {"on_each_member's_sign": {"agree": 3, "disagree": 0}, "on_each_pair's_order": {"agree": 3, "disagree": 0}}, "PBE0-D3(BJ) against ωB97M-V": {"on_each_member's_sign": {"agree": 3, "disagree": 0}, "on_each_pair's_order": {"agree": 3, "disagree": 0}, "mean_difference": 0.0167, "mean_absolute_difference_as_percent_of_the_mean_size": 15.6, "mean_absolute_difference_in_changes_between_members_as_percent_of_their_mean_size": 18.9}, "r²SCAN-D4 against ωB97M-V": {"on_each_member's_sign": {"agree": 3, "disagree": 0}, "on_each_pair's_order": {"agree": 3, "disagree": 0}, "mean_difference": 0.07, "mean_absolute_difference_as_percent_of_the_mean_size": 20.4, "mean_absolute_difference_in_changes_between_members_as_percent_of_their_mean_size": 26.3}, "B2GP-PLYP-D3(BJ) against ωB97M-V": {"on_each_member's_sign": {"agree": 3, "disagree": 0}, "on_each_pair's_order": {"agree": 3, "disagree": 0}, "mean_difference": 0.03, "mean_absolute_difference_as_percent_of_the_mean_size": 8.7, "mean_absolute_difference_in_changes_between_members_as_percent_of_their_mean_size": 11.9}, "CCSD(T) against ωB97M-V": {"on_each_member's_sign": {"agree": 3, "disagree": 0}, "on_each_pair's_order": {"agree": 3, "disagree": 0}, "mean_difference": 0.04, "mean_absolute_difference_as_percent_of_the_mean_size": 6.9, "mean_absolute_difference_in_changes_between_members_as_percent_of_their_mean_size": 9.5}}}, {"quantity": "the threshold at 0 K of dissociative ionisation, in eV", "methods_and_checks": ["A threshold is the least energy that an electron has to bring for the parts at rest, with no barrier or resonance calculated, and a negative one means that the step gives out energy. Single points in PySCF, in a triple-zeta basis with diffuse functions (quadruple zeta for CCSD(T)), on ωB97X-D3(BJ) structures, with a shared spin–orbit shift and, unless the value is vertical, zero-point energy. A member may never have been made. Each ion has the lowest form that any start reached. Other isomers weren't searched for, and may lie lower. The check that follows covers only the members that are marked as within it. On 16 measured thresholds of dissociative ionisation (of halomethanes, three hydrides and three carbonyls), ωB97M-V is off by a mean of 0.25 eV (2.1%), which passes the limit of 3% that was set beforehand, as do its trends."], "members": [{"member": "e⁻ + AlCl → Al⁺ + Cl + 2 e⁻", "ωB97M-V": 10.96, "PBE0-D3(BJ)": 11.19, "r²SCAN-D4": 11.31, "B2GP-PLYP-D3(BJ)": 11.03, "CCSD(T)": 11.14}, {"member": "e⁻ + AlClBr → AlBr⁺ + Cl + 2 e⁻", "ωB97M-V": 11.97, "PBE0-D3(BJ)": 12.08, "r²SCAN-D4": 12.15, "B2GP-PLYP-D3(BJ)": 11.96, "CCSD(T)": 12.04}, {"member": "e⁻ + AlClBr2 → AlBr2⁺ + Cl + 2 e⁻", "ωB97M-V": 12.43, "PBE0-D3(BJ)": 12.4, "r²SCAN-D4": 12.47, "B2GP-PLYP-D3(BJ)": 12.34, "CCSD(T)": 12.45}], "agreement": {"margin": 0.05, "all methods": {"on_each_member's_sign": {"agree": 3, "disagree": 0}, "on_each_pair's_order": {"agree": 3, "disagree": 0}}, "PBE0-D3(BJ) against ωB97M-V": {"on_each_member's_sign": {"agree": 3, "disagree": 0}, "on_each_pair's_order": {"agree": 3, "disagree": 0}, "mean_difference": 0.103, "mean_absolute_difference_as_percent_of_the_mean_size": 1.0, "mean_absolute_difference_in_changes_between_members_as_percent_of_their_mean_size": 17.7}, "r²SCAN-D4 against ωB97M-V": {"on_each_member's_sign": {"agree": 3, "disagree": 0}, "on_each_pair's_order": {"agree": 3, "disagree": 0}, "mean_difference": 0.19, "mean_absolute_difference_as_percent_of_the_mean_size": 1.6, "mean_absolute_difference_in_changes_between_members_as_percent_of_their_mean_size": 21.1}, "B2GP-PLYP-D3(BJ) against ωB97M-V": {"on_each_member's_sign": {"agree": 3, "disagree": 0}, "on_each_pair's_order": {"agree": 3, "disagree": 0}, "mean_difference": -0.01, "mean_absolute_difference_as_percent_of_the_mean_size": 0.5, "mean_absolute_difference_in_changes_between_members_as_percent_of_their_mean_size": 10.9}, "CCSD(T) against ωB97M-V": {"on_each_member's_sign": {"agree": 3, "disagree": 0}, "on_each_pair's_order": {"agree": 3, "disagree": 0}, "mean_difference": 0.09, "mean_absolute_difference_as_percent_of_the_mean_size": 0.8, "mean_absolute_difference_in_changes_between_members_as_percent_of_their_mean_size": 10.9}}}, {"quantity": "the threshold at 0 K of dissociative attachment, with the electron on what remains, in eV", "methods_and_checks": ["A threshold is the least energy that an electron has to bring for the parts at rest, with no barrier or resonance calculated, and a negative one means that the step gives out energy. Single points in PySCF, in a triple-zeta basis with diffuse functions (quadruple zeta for CCSD(T)), on ωB97X-D3(BJ) structures, with a shared spin–orbit shift and, unless the value is vertical, zero-point energy. A member may never have been made. Each ion has the lowest form that any start reached. Other isomers weren't searched for, and may lie lower. Thresholds of attachment aren't checked against measurements."], "members": [{"member": "e⁻ + AlCl → Al⁻ + Cl", "ωB97M-V": 4.98, "PBE0-D3(BJ)": 4.6, "r²SCAN-D4": 4.56, "B2GP-PLYP-D3(BJ)": 4.85, "CCSD(T)": 4.74}, {"member": "e⁻ + AlClBr → AlBr⁻ + Cl", "ωB97M-V": 2.74, "PBE0-D3(BJ)": 2.73, "r²SCAN-D4": 2.9, "B2GP-PLYP-D3(BJ)": 2.78, "CCSD(T)": 2.7}, {"member": "e⁻ + AlClBr2 → AlBr2⁻ + Cl", "ωB97M-V": 2.36, "PBE0-D3(BJ)": 2.37, "r²SCAN-D4": 2.55, "B2GP-PLYP-D3(BJ)": 2.41, "CCSD(T)": 2.4}], "agreement": {"margin": 0.05, "all methods": {"on_each_member's_sign": {"agree": 3, "disagree": 0}, "on_each_pair's_order": {"agree": 3, "disagree": 0}}, "PBE0-D3(BJ) against ωB97M-V": {"on_each_member's_sign": {"agree": 3, "disagree": 0}, "on_each_pair's_order": {"agree": 3, "disagree": 0}, "mean_difference": -0.127, "mean_absolute_difference_as_percent_of_the_mean_size": 4.0, "mean_absolute_difference_in_changes_between_members_as_percent_of_their_mean_size": 14.9}, "r²SCAN-D4 against ωB97M-V": {"on_each_member's_sign": {"agree": 3, "disagree": 0}, "on_each_pair's_order": {"agree": 3, "disagree": 0}, "mean_difference": -0.0233, "mean_absolute_difference_as_percent_of_the_mean_size": 7.6, "mean_absolute_difference_in_changes_between_members_as_percent_of_their_mean_size": 23.3}, "B2GP-PLYP-D3(BJ) against ωB97M-V": {"on_each_member's_sign": {"agree": 3, "disagree": 0}, "on_each_pair's_order": {"agree": 3, "disagree": 0}, "mean_difference": -0.0133, "mean_absolute_difference_as_percent_of_the_mean_size": 2.2, "mean_absolute_difference_in_changes_between_members_as_percent_of_their_mean_size": 6.9}, "CCSD(T) against ωB97M-V": {"on_each_member's_sign": {"agree": 3, "disagree": 0}, "on_each_pair's_order": {"agree": 3, "disagree": 0}, "mean_difference": -0.08, "mean_absolute_difference_as_percent_of_the_mean_size": 3.2, "mean_absolute_difference_in_changes_between_members_as_percent_of_their_mean_size": 10.7}}}]}